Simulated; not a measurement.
{"formula": "K3TlFe2Cl9", "space_group": "Cm", "property": "relaxed structure and formation energy", "method": {"name": "r²SCAN+U+rVV10 (U = 2.5 eV on Fe)", "program": "our DFT code", "known_error": "On oxides and halides with a U in our tests, it missed measured formation enthalpies by 0.03 eV per atom and volumes by 2% on average. Its competing phases and elements may have used any of our builds. Put on one zero, their energies agreed within 0.13 meV per atom in nine of ten, but about one magnetic run in fifty ended in another state."}, "notes": ["A learned potential took the relaxation's first steps, and DFT finished it. No distortion of lower symmetry was looked for, except any that an order of spins or orbitals brings, so the crystal may be unstable against one.", "The values with spin–orbit coupling rest on a further run, with no atom moved and the spins started along c. All the others leave it out. In our tests on six compounds, our DFT code and VASP differed by 0.01 eV per atom on average in the coupling's effect on the formation energy.", "The hull is built from a list of measured and predicted phases of these elements, in the same method. Most of those were relaxed by a learned potential and then loosely by DFT, which in a few left the potential's cell as it was.", "The energies of the metals with a U, and of O₂, F₂ and Cl₂, each have a shift that is fitted to measured formation enthalpies.", "A label such as K1 counts that element's sites, in the structure's order.", "The formation energy is relative to bcc K, hcp Tl, Fe's fitted energy and Cl₂'s fitted energy.", "Our list of phases has no other structure of this formula, so none was compared.", "In our tests on five chlorides and bromides, the gap in r²SCAN with a U was up to 1.5 eV too narrow.", "r²SCAN+U+rVV10 can choose the wrong magnetic order, or give one to a crystal that really has none.", "With a U, an order of the d orbitals can distort a crystal far more than it really does."], "caution": "Some of these results are doubtful; see the notes after them.", "values": {"formation_energy_eV_per_atom": -1.549, "energy_above_hull_meV_per_atom": 71, "band_gap_eV": 1.12, "gap_is_direct": false, "least_direct_gap_eV": 1.43, "density_g_per_cm3": 3.09, "volume_Å3_per_atom": 26.98, "magnetic_order": "ferrimagnetic", "kind_of_order_is_decided_in_this_method": true, "net_moment_μB_per_formula_unit": 1.0, "formation_energy_with_spin_orbit_eV_per_atom": -1.538, "band_gap_with_spin_orbit_eV": 1.09, "dimensions_of_bonding": 3, "is_polar": true, "nearest_neighbours_Å": {"Fe–Cl": 2.34, "Tl–Cl": 2.93, "K–Cl": 2.99}, "neighbours": {"K1": "10 Cl at 3.06 to 3.92 Å", "K2": "9 Cl at 2.99 to 3.55 Å [2 more Cl at 3.94 Å]", "K3": "8 Cl at 3.20 to 3.84 Å [2 more Cl at 4.11 Å]", "Tl": "6 Cl at 2.93 to 3.16 Å", "Fe1": "6 Cl (3 at 2.38, 1 at 2.59 and 2 at 2.62 Å) [FeCl₆ octahedron, uneven bonds, angles 85 to 93°]", "Fe2": "6 Cl at 2.34 to 2.48 Å [FeCl₆ octahedron]", "Cl1": "1 Fe at 2.38 Å, 1 Tl at 3.16 Å and 3 K (1 at 3.41 and 2 at 3.57 Å)", "Cl2": "1 Fe at 2.38 Å, 1 Tl at 2.94 Å and 3 K (1 at 2.99 and 2 at 3.56 Å)", "Cl3": "2 Fe at 2.43 and 2.59 Å (149° apart) and 3 K (1 at 3.06 and 2 at 3.55 Å)", "Cl4": "2 Fe at 2.48 and 2.62 Å (158° apart) and 4 K (2 at 3.18 to 3.20 and 2 at 3.92 to 3.94 Å)", "Cl5 and Cl6": "1 Fe at 2.34 to 2.38 Å, 1 Tl at 2.93 to 3.05 Å and 3 K (2 at 3.16 to 3.43 and 1 at 3.84 to 3.88 Å)"}, "lowest_mixture_of_other_formulas": [{"formula": "KFeCl3", "space_group": "Pnma", "share_of_atoms": 0.667, "formation_energy_eV_per_atom": -1.671, "structure_is_from": "the Materials Project"}, {"formula": "K3TlCl6", "space_group": "P2_1/c", "share_of_atoms": 0.222, "formation_energy_eV_per_atom": -1.738, "structure_is_by_analogy": true}, {"formula": "Tl2Cl3", "space_group": "Pnma", "share_of_atoms": 0.111, "formation_energy_eV_per_atom": -1.08, "structure_is_from": "the Materials Project"}], "energy_above_that_mixture_meV_per_atom": 71}, "structure": {"cell": {"a": 12.18, "b": 6.994, "c": 9.503, "beta": 90.61}, "sites": [["K", "2a", 0, 0, 0], ["K", "2a", 0.3118, 0, 0.2923], ["K", "2a", 0.6471, 0, 0.6239], ["Tl", "2a", 0.332, 0, 0.8145], ["Fe", "2a", 0.6578, 0, 0.163], ["Fe", "2a", 0.9814, 0, 0.4634], ["Cl", "2a", 0.0984, 0, 0.666], ["Cl", "2a", 0.4779, 0, 0.0629], ["Cl", "2a", 0.8566, 0, 0.2622], ["Cl", "4b", 0.0974, 0.2458, 0.35], ["Cl", "4b", 0.2149, 0.2532, 0.0079], ["Cl", "4b", 0.3727, 0.2594, 0.5618]], "relaxed_in": "r²SCAN+U+rVV10 (U = 2.5 eV on Fe)", "before_relaxation": {"source": "a calculated one from the Alexandria database", "space_group": "P-3m1", "cell": {"a": 7.08, "c": 10.356}, "sites": [["K", "1a", 0, 0, 0], ["K", "2d", "1/3", "2/3", 0.2402], ["Tl", "1b", 0, 0, 0.5], ["Fe", "2d", "1/3", "2/3", 0.8431], ["Cl", "3e", 0.5, 0, 0], ["Cl", "6i", 0.1708, 0.8292, 0.7264]]}}, "notes_on_the_results": {"notes": ["The crystal's relaxation moved far from the starting structure.", "The crystal's relaxation began in space group P-3m1 with 15 atoms in the primitive cell, and didn't keep that symmetry.", "Through its 6 Cl, Tl shares corners with 6 Fe. Through its 6 Cl, each Fe shares corners with 3 Tl and 3 Fe (Fe–Cl–Fe 149 to 158°). That count leaves out K.", "Occupations of the d shells' natural orbitals, out of 1 for each spin, with U = 2.5 eV on Fe: Fe1, majority 1.00 × 3, 0.99 × 2 and minority 0.99, 0.13, 0.11, 0.03 × 2; Fe2, majority 1.00 × 3, 0.99 × 2 and minority 0.35 × 2, 0.08 × 2, 0.07.", "The electrons with a U may settle in several states, and this is the lowest that a search found in this cell. The orbitals with a U have less symmetry than the starting structure, and the atoms were free to follow.", "The band gap runs from the top of the valence bands at a point near k = (1, 0.26, −0.5) in the majority spin to the bottom of the conduction bands at a point near k = (1, 0.33, −0.5) in the other. At their nearest, the two edges' k-points lie 0.06 Å⁻¹ apart. The least direct gap within one spin lies at a point near k = (0, 0.63, 0). Here k is in the reciprocal axes of the conventional cell."]}, "run_times": {"relaxation_and_ground_state": ["The learned potential PET-OMat, first guess at the structure, which DFT may not use (15 atoms): 11 s on 4 vCPUs (AMD EPYC).", "Our DFT code, r²SCAN+U+rVV10 single point, 10 runs (15 atoms): from 23 s (36 k-points, spin-polarised) to 2.0 min (24 k-points, spin-polarised) on 4 vCPUs (Intel Xeon), summing to 11 min.", "Our DFT code, r²SCAN+U+rVV10 single point, 14 runs (spin-polarised, light settings): from 17 s to 81 s (both of those: 30 atoms, 12 k-points) on 16 vCPUs (Intel Xeon), summing to 9.6 min.", "Our DFT code, r²SCAN+U+rVV10 search for the lowest filling of the orbitals, 3 runs (15 atoms, 9 k-points, spin-polarised, light settings): 77 s to 23 min each on 4 vCPUs (Intel Xeon), summing to 28 min.", "Our DFT code, r²SCAN+U+rVV10 relaxation, 7 runs (spin-polarised): from 40 s (15 atoms, 96 k-points, 2 steps) to 65 s (30 atoms, 12 k-points, 9 steps) on 16 vCPUs, summing to 5.9 min.", "Our DFT code, r²SCAN+U+rVV10 single point with band energies, 3 runs (15 atoms, spin-polarised): from 8 s (18 k-points, bands at 16 k-points) to 70 s (96 k-points, bands at 63 k-points) on 16 vCPUs, summing to 1.8 min.", "Our DFT code, r²SCAN+U+rVV10+SOC single point with band energies (15 atoms, 18 k-points, bands at 16 k-points): 55 s on 16 vCPUs (Intel Xeon).", "Together these used 7.4 vCPU-hours."]}}